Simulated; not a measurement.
{"formula": "Y4GaI5", "space_group": "C2/m", "property": "relaxed structure and formation energy", "method": {"name": "r²SCAN+rVV10", "program": "our DFT code"}, "notes": ["A learned potential took the relaxation's first steps, and DFT finished it. No distortion of lower symmetry was looked for, except any that an order of spins or orbitals brings, so the crystal may be unstable against one.", "The values with spin–orbit coupling rest on a further run, with no atom moved. All the others leave it out. In our tests on six compounds, our DFT code and VASP differed by 0.01 eV per atom on average in the coupling's effect on the formation energy.", "The hull is built from a list of measured and predicted phases of these elements, in the same method. Most of those were relaxed by a learned potential and then loosely by DFT, which in a few left the potential's cell as it was.", "In our tests the cohesive energies of 22 transition metals missed by 0.4 eV per atom on average, and a compound carries its elements' errors in proportion.", "The states at the Fermi level are averaged over about 0.1 eV.", "A label such as Y1 counts that element's sites, in the structure's order.", "Our list of phases has no other structure of this formula, so none was compared."], "structure": {"cell": {"a": 18.887, "b": 4.201, "c": 8.666, "beta": 102.89}, "sites": [["Y", "4i", 0.1488, 0, 0.0763], ["Y", "4i", 0.4992, 0, 0.7839], ["Ga", "2a", 0, 0, 0], ["I", "2c", 0, 0, 0.5], ["I", "4i", 0.3273, 0, 0.1757], ["I", "4i", 0.3305, 0, 0.6561]], "relaxed_in": "r²SCAN+rVV10", "before_relaxation": {"source": "a calculated one from the Alexandria database", "space_group": "C2/m", "cell": {"a": 19.2, "b": 4.236, "c": 8.817, "beta": 102.46}, "sites": [["Y", "4i", 0.1472, 0, 0.0748], ["Y", "4i", 0.4998, 0, 0.786], ["Ga", "2a", 0, 0, 0], ["I", "2c", 0, 0, 0.5], ["I", "4i", 0.3269, 0, 0.1704], ["I", "4i", 0.3331, 0, 0.6626]]}}, "values": {"formation_energy_eV_per_atom": -1.311, "energy_above_hull_meV_per_atom": 4, "cohesive_energy_eV_per_atom": 4.08, "band_gap_eV": 0.0, "states_at_fermi_level_per_eV_per_atom": 0.45, "unenhanced_sommerfeld_coefficient_mJ_per_K2_per_mol_of_atoms": 1.07, "density_g_per_cm3": 5.25, "volume_Å3_per_atom": 33.51, "magnetic_order": "none", "formation_energy_with_spin_orbit_eV_per_atom": -1.297, "band_gap_with_spin_orbit_eV": 0.0, "states_at_fermi_level_with_spin_orbit_per_eV_per_atom": 0.46, "dimensions_of_bonding": 3, "is_polar": false, "nearest_neighbours_Å": {"Y–Ga": 2.74, "Y–I": 3.09}, "neighbours": {"Y1": "1 Ga at 2.74 Å and 5 I (2 at 3.09, 2 at 3.13 and 1 at 3.29 Å)", "Y2": "2 Ga at 2.81 Å (97° apart) and 4 I (1 at 3.13, 1 at 3.22 and 2 at 3.24 Å)", "Ga": "6 Y (2 at 2.74 and 4 at 2.81 Å) [octahedron, angles 83 to 97°]", "I1": "4 Y at 3.24 Å", "I2": "4 Y (2 at 3.13, 1 at 3.22 and 1 at 3.29 Å)", "I3": "3 Y (2 at 3.09 and 1 at 3.13 Å)"}, "shortest_distances_of_other_pairs_Å": {"Y–Y": 3.74}, "lowest_mixture_of_other_formulas": [{"formula": "Y3GaI3", "space_group": "I4_132", "share_of_atoms": 0.7, "formation_energy_eV_per_atom": -1.238, "structure_is_by_analogy": true}, {"formula": "YI2", "space_group": "R3m", "share_of_atoms": 0.3, "formation_energy_eV_per_atom": -1.493, "structure_is_from": "Alexandria"}], "energy_above_that_mixture_meV_per_atom": 4}, "notes_on_the_results": {"notes": ["Through its 5 I, Y1 shares edges with 4 Y, and corners with 5 Y (Y–I–Y 77 to 171°). Through its 4 I, Y2 shares an edge with 1 Y, and corners with 9 Y (Y–I–Y 77 to 180°). That count leaves out Ga.", "The formation energy is relative to hcp Y (ferromagnetic in r²SCAN+rVV10, unlike the real metal; the moments lower that metal by about 40 meV per Y atom), α-Ga and solid I₂.", "The relaxed crystal is itself among the listed phases, one from Alexandria.", "No lower state came from starting with parallel or opposed spins."], "on_the_method": {"known_error": "On compounds with a large volume per atom in our tests, it missed measured formation enthalpies by 0.06 eV per atom and volumes by 1.7% on average. Its competing phases and elements may have used any of our builds. Put on one zero, their energies agreed within 0.13 meV per atom in nine of ten, but about one magnetic run in fifty ended in another state."}}, "run_times": {"relaxation_and_ground_state": ["The learned potential PET-MAD, first guess at the structure, which DFT may not use (10 atoms): 14 s on 4 vCPUs (AMD EPYC).", "Our DFT code, r²SCAN+rVV10 single point, 4 runs (10 atoms): from 13 s (60 k-points, light settings) to 22 s (36 k-points, spin-polarised) on 4 vCPUs (Intel Xeon), summing to 67 s.", "Our DFT code, r²SCAN+rVV10 single point, 9 runs: from 4 s (10 atoms, 60 k-points, spin-polarised, light settings) to 42 s (10 atoms, 288 k-points) on 16 vCPUs, summing to 1.9 min.", "Our DFT code, r²SCAN+rVV10 relaxation (10 atoms, 135 k-points, 6 steps): 17 s on 16 vCPUs (Intel Xeon).", "Our DFT code, r²SCAN+rVV10 single point with band energies (10 atoms, 160 k-points, bands at 204 k-points): 22 s on 16 vCPUs (Intel Xeon).", "Our DFT code, r²SCAN+rVV10 single point with density of states (10 atoms, 64 k-points, 512-point k-mesh for the density of states): 7 s on 16 vCPUs (AMD EPYC).", "Our DFT code, r²SCAN+rVV10+SOC single point with density of states (10 atoms, 64 k-points, 512-point k-mesh for the density of states): 54 s on 16 vCPUs (Intel Xeon).", "Together these used 63 vCPU-minutes."]}}